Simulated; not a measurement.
{"formula": "Zr2Ti3Sn4", "space_group": "P2_1/c", "property": "electric field gradients and quadrupole couplings", "method": {"name": "r²SCAN", "program": "dft", "known_error": "In our tests on 74 crystals, 83 quadrupole couplings of various elements lay typically 10% from the measured ones, and within 25% four times in five, though small ones can be far off."}, "notes": ["The gradients are for atoms at rest. Vzz is the tensor's principal value of largest size. A coupling is the size of eQVzz/h, for the isotope's tabulated quadrupole moment Q (Stone, IAEA, INDC(NDS)-0833, 2021). A site's number counts its element's sites in the structure's order.", "Spin–orbit coupling is left out, which can move the gradients at and beside Sn. In our tests it moved some heavy elements' by next to nothing, and Bi's in Bi₂Se₃ by over half."], "caution": "Some of these results are doubtful; see the notes after them.", "values": {"sites": {"Zr": {"Vzz_1e21_V_per_m2": 2.65, "asymmetry": 0.77, "isotope": "91Zr", "quadrupole_coupling_size_MHz": 11.3, "highest_NQR_line_MHz": 3.1}, "Ti1": {"Vzz_1e21_V_per_m2": 1.4, "asymmetry": 0.12, "Vzz_axis": "at 89° to its shortest bond (to Sn)", "isotope": "49Ti", "quadrupole_coupling_size_MHz": 8.35, "highest_NQR_line_MHz": 1.79}, "Ti2": {"Vzz_1e21_V_per_m2": 1.47, "asymmetry": 0.34, "Vzz_axis": "at 53° to its shortest bond (to Sn)", "isotope": "49Ti", "quadrupole_coupling_size_MHz": 8.77, "highest_NQR_line_MHz": 1.86}, "Sn1": {"Vzz_1e21_V_per_m2": 10.1, "asymmetry": 0.65}, "Sn2": {"Vzz_1e21_V_per_m2": 9.76, "asymmetry": 0.95}}}, "structure": {"cell": {"a": 7.389, "b": 7.385, "c": 7.268, "beta": 110.54}, "sites": [["Zr", "4e", 0.3154, 0.1701, 0.4505], ["Ti", "2a", 0, 0, 0], ["Ti", "4e", 0.2498, 0.6676, 0.2552], ["Sn", "4e", 0.0089, 0.1387, 0.6421], ["Sn", "4e", 0.4153, 0.5398, 0.655]], "relaxed_in": "r²SCAN", "starting_structure": "a guess, made by putting other elements into another crystal's structure, and relaxing or resizing it with learned potentials"}, "ground_state": {"method": "r²SCAN", "program": "dft", "energy_above_hull_meV_per_atom": 0, "magnetic_order": "none"}, "notes_on_the_results": {"notes": ["At Zr, Sn1 and Sn2, a coarser mesh of k-points may change the gradient by up to a quarter, or by 0.04 × 10²¹ V/m² where it is small.", "Where the asymmetry is near 1, Vzz's sign and axis say little."]}, "run_times": {"this_property": ["r²SCAN single point with electric field gradients, 2 runs (18 atoms): 20 s (240 k-points) and 43 s (540 k-points) on 16 vCPUs (AMD EPYC)."]}}